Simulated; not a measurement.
{"subject": "A step of wet etching: the Si–O bond of Si(OSi(OH)₃)F₂–OSi(OH)₃, attacked in water by HF, with 3 further water molecules", "context": "The cluster is a free molecule that stands for one site of SiO₂, with no lattice to hold it. The etchant is met in dilute HF. Clusters and etchants are crossed systematically, so this needn't be a workable etch, and one step's rate isn't a film's etch rate.", "cluster_smiles": "O[Si](O)(O)O[Si:1](F)(F)[O:2][Si](O)(O)O", "etchant_smiles": "[FH:3]", "numbered_atoms": "1 is the centre, 2 leaves it, and 3 or an atom like it attacks. Protons on N, O, S and halogens are free to move, so the names are of the starting forms.", "total_charge": 0, "method": {"search": "A learned potential (OrbMol-v2), with a correction for the solvent that we fitted to DFT, searched at random for the complexes, intermediates and saddles, with protons passing directly or by way of the other molecules. It kept only paths on which the named etchant breaks the named bond, though a water may bind the centre too, and which leave the cluster's other bonds whole. So an attack by another of the molecules, on another bond or on a capping group may be faster. Most of that search ran on a quicker network that we taught to copy the potential, which then refined the lowest. All structures are closed shells, so no path by way of radicals, or of the solid's own electrons and holes, was searched.", "structures_and_vibrations": "B3LYP-D4 in PySCF, in a C-PCM continuum of water with SMD's radii (but at least 2 Å for metals), then converged the lowest candidates, followed each saddle downhill to both its ends by relaxations in short steps, and gave the vibrations, by differences of its forces. Its basis is def2-SVP on H to F, and def2-TZVP on heavier atoms without the main groups' f functions, with diffuse functions on N, chalcogens and halogens. Every structure, vibration and energy here is from DFT or beyond. ", "energies": "Final energies are single points by PySCF, in the def2-TZVPD basis with density fitting, in SMD's continuum of water at 25 °C, with SMD18's radii for Br and I and at least 2 Å for each metal. Elements past Kr have def2's scalar-relativistic core potentials, and there is no other relativity, no spin–orbit coupling and no counterpoise correction. The second continuum is C-PCM, with 1.2 times the van der Waals radii (1.32 Å for H, and at least 2.4 Å for metals) and no surface tensions. The values in a vacuum are on the same structures. There most ions with two or more negative charges don't bind their last electrons, which only the basis holds in. CCSD(T) is a composite estimate of its basis limit in a vacuum, with ωB97M-V's solvation energy added: Hartree–Fock in quadruple zeta, MP2's correlation extrapolated from triple and quadruple zeta (both by PySCF), and Psi4's DLPNO-CCSD(T) less its local MP2 in triple zeta, with its normal cut-offs, but for a tight one on pairs and looser ones on triples. The bases are jun-cc-pV(n+d)Z for H, B to F and Al to Cl, cc-pwCVnZ for the d block, and aug-cc-pwCVnZ less its highest diffuse shell for the heavier p block, with core potentials from Cu on. The d block's outer cores and the heavier p block's d shells are correlated, and other cores are frozen. On 14 small reactions of ours, the local approximation was 0.014 eV (0.6% of their mean size) from canonical CCSD(T) on average, and at most 0.04 eV (3%), and bound every complex a little too weakly.", "charges_and_bond_orders": "Charges, Wiberg's bond orders (both in intrinsic atomic orbitals) and frontier levels are ωB97M-V's in SMD. Atoms are numbered by their lines in that point's own structure, and angles are in degrees.", "free_energies": "A free energy adds to each method's energy the zero-point and thermal terms of a rigid rotor and harmonic oscillator, with Grimme's free-rotor entropy for soft modes, at 1 mol/L. Each state is the lowest arrangement that was found for it, with no symmetry number or entropy of conformers, so values are for one bond. Changes of conformer and of hydrogen bonds, the moves of protons away from an intermediate's centre or within the reactants' and products' complexes, and a metal's uptake of water are all taken to be fast.", "barriers_and_rates": "The barrier is the largest rise in free energy along the path, from the separate reactants, their complex, or any intermediate that is reached before that rise's top. B3LYP-D4, with estimated thermal terms, judges which minima off the path are so reached. But where such a minimum seemed deep enough to raise the barrier, and its way in lay within about 30 kJ/mol of that top, ωB97M-V at 25 °C settles it for all methods. Every method's barrier is along the path that is lowest by ωB97M-V, which needn't be its own lowest. Rates are Eyring's, with no tunnelling or recrossing. The continuum is that of pure water at 25 °C at every temperature, which is a rough stand-in for a hot or concentrated bath, and its own entropy is counted in the energy. Bringing molecules together costs a gas's entropy here, so a barrier from the separate reactants probably grows too fast with temperature, by roughly 15 kJ/mol in 100 K, and these rates give no reliable activation energy."}, "known_errors": "These calculations missed their check against measurements, in every method. On 31 measured rates of molecules in water, ωB97M-V's barriers are 13 kJ/mol (17%) off on average, which is over a hundredfold in rate. It orders 49 of 53 clearly different pairs of molecules' rates rightly, but its differences are about as far off as the measured ones are large. Against 19 etch rates of Si, Ge and their compounds, each taken as one site's barrier, it's 27 kJ/mol (30%) off, and orders only 16 of 21 clear pairs rightly, so it doesn't predict selectivities. Its 22 activation energies are 30 kJ/mol (51%) too low on average. No molecule tested an oxidation, fluoride's attack on Si, or any bond of Si or Ge but Si–O, and nothing tested HfO₂, ZrO₂, a low-k film or any III–V compound but AlN. For Si–O bonds, ωB97M-V's barriers are 13 kJ/mol (19%) too high on average for four methylsiloxanes with H₃O⁺ and OH⁻, but 30 (30%) too low against six etch rates of silica. In our own tests, three new searches in place of the one, with an earlier and less thorough way of following them up, moved 102 barriers by 4 kJ/mol (6%) on average, 13 of them by over 10, and by at most 26. Converging and vibrating the structures again in a triple-zeta basis on every atom moved 21 smaller cases' barriers by 1.2 kJ/mol (1.4%) on average, and by at most 4. The forces leave out the grid's response. Adding it, on a finer grid, moved 34 structures' free energies by 0.3 kJ/mol on average (0.4% of a typical barrier), and by at most 3.", "separate_reactants": {"about": "The zero of every level is the cluster alone at 1 mol/L, and the etchant together with its waters at 1 mol/L, each in the continuum.", "cluster": {"centre": "Si6", "centre's_charge": 2.1, "centre's_neighbours": [{"atoms": "Si6–O9", "group": "O(Si), which leaves", "length_ang": 1.601, "bond_order": 0.76, "charge": -1.02, "hydrogen_bonds_accepted": 0}, {"atoms": "Si6–O5", "group": "O(Si)", "length_ang": 1.601, "bond_order": 0.76, "charge": -1.02, "hydrogen_bonds_accepted": 0, "angle_from_the_leaving_atom": 112}, {"atoms": "Si6–F7", "group": "F", "length_ang": 1.59, "bond_order": 0.66, "charge": -0.57, "hydrogen_bonds_accepted": 0, "angle_from_the_leaving_atom": 110}, {"atoms": "Si6–F8", "group": "F", "length_ang": 1.59, "bond_order": 0.66, "charge": -0.57, "hydrogen_bonds_accepted": 0, "angle_from_the_leaving_atom": 110}], "highest_filled_eV": -11.694, "lowest_empty_eV": 0.412}, "etchant_with_its_waters": {"molecules": "HF + 3 H₂O", "highest_filled_eV": -11.694}}, "mechanism": "associative: the centre takes a new group, and the bond breaks afterwards", "lowest_path_found": [{"point": "the reactants' complex", "molecules": "Si₃H₆O₈F₂ + F⁻ + H₃O⁺ + 2 H₂O", "free_energy_at_25_C_kJ_per_mol": {"ωB97M-V": 14.5, "PBE0-D3(BJ)": 5.1, "r²SCAN-D4": 1.4, "LC-ωPBE-D3(BJ)": 12.2, "ωB97M-V in C-PCM": 21.1}, "energy_without_thermal_terms_by_ωB97M-V_kJ_per_mol": -49.9, "centre": "Si6", "centre's_charge": 2.09, "centre's_neighbours": [{"atoms": "Si6–O9", "group": "O(Si), which leaves", "length_ang": 1.595, "bond_order": 0.76, "charge": -1.02, "hydrogen_bonds_accepted": 0}, {"atoms": "Si6–O5", "group": "O(Si)", "length_ang": 1.587, "bond_order": 0.77, "charge": -1.02, "hydrogen_bonds_accepted": 0, "angle_from_the_leaving_atom": 115}, {"atoms": "Si6–F7", "group": "F", "length_ang": 1.594, "bond_order": 0.65, "charge": -0.57, "hydrogen_bonds_accepted": 0, "angle_from_the_leaving_atom": 109}, {"atoms": "Si6–F8", "group": "F", "length_ang": 1.594, "bond_order": 0.65, "charge": -0.57, "hydrogen_bonds_accepted": 0, "angle_from_the_leaving_atom": 109}]}, {"point": "saddle 1", "what": "Between the two ends of its descents, Si6–F14 forms and H24 moves from F14 to O15.", "unstable_mode_per_cm": "246i", "that_mode_mostly_changes": ["Si6–F14", "O15–H24", "F14–H24"], "free_energy_at_25_C_kJ_per_mol": {"ωB97M-V": 36.1, "PBE0-D3(BJ)": 35.5, "r²SCAN-D4": 28.2, "LC-ωPBE-D3(BJ)": 40.2, "ωB97M-V in C-PCM": 41.6}, "energy_without_thermal_terms_by_ωB97M-V_kJ_per_mol": -31.8, "centre": "Si6", "centre's_charge": 2.04, "centre's_neighbours": [{"atoms": "Si6–O9", "group": "O(Si), which leaves", "length_ang": 1.617, "bond_order": 0.72, "charge": -1.01, "hydrogen_bonds_accepted": 0}, {"atoms": "Si6–O5", "group": "O(Si)", "length_ang": 1.614, "bond_order": 0.73, "charge": -1.02, "hydrogen_bonds_accepted": 0, "angle_from_the_leaving_atom": 117}, {"atoms": "Si6–F7", "group": "F", "length_ang": 1.634, "bond_order": 0.58, "charge": -0.6, "hydrogen_bonds_accepted": 0, "angle_from_the_leaving_atom": 101}, {"atoms": "Si6–F8", "group": "F", "length_ang": 1.596, "bond_order": 0.65, "charge": -0.57, "hydrogen_bonds_accepted": 0, "angle_from_the_leaving_atom": 117}, {"atoms": "Si6–F14", "group": "F", "length_ang": 2.262, "bond_order": 0.19, "charge": -0.58, "hydrogen_bonds_accepted": 1, "angle_from_the_leaving_atom": 82}], "other_changing_bonds": [{"atoms": "F14–H24", "length_ang": 1.142, "bond_order": 0.4}, {"atoms": "O15–H24", "length_ang": 1.205, "bond_order": 0.42}]}, {"point": "intermediate 1", "what": "an adduct", "molecules": "Si₃H₆O₈F₃⁻ + H₃O⁺ + 2 H₂O", "free_energy_at_25_C_kJ_per_mol": {"ωB97M-V": 9.7, "PBE0-D3(BJ)": 11.2, "r²SCAN-D4": 4.5, "LC-ωPBE-D3(BJ)": 11.7, "ωB97M-V in C-PCM": 23.3}, "energy_without_thermal_terms_by_ωB97M-V_kJ_per_mol": -63.8, "centre": "Si6", "centre's_charge": 2.01, "centre's_neighbours": [{"atoms": "Si6–O9", "group": "O(Si), which leaves", "length_ang": 1.661, "bond_order": 0.66, "charge": -1.02, "hydrogen_bonds_accepted": 0}, {"atoms": "Si6–O5", "group": "O(Si)", "length_ang": 1.652, "bond_order": 0.67, "charge": -1.02, "hydrogen_bonds_accepted": 0, "angle_from_the_leaving_atom": 118}, {"atoms": "Si6–F7", "group": "F", "length_ang": 1.7, "bond_order": 0.51, "charge": -0.64, "hydrogen_bonds_accepted": 0, "angle_from_the_leaving_atom": 92}, {"atoms": "Si6–F8", "group": "F", "length_ang": 1.632, "bond_order": 0.61, "charge": -0.59, "hydrogen_bonds_accepted": 0, "angle_from_the_leaving_atom": 121}, {"atoms": "Si6–F14", "group": "F", "length_ang": 1.742, "bond_order": 0.46, "charge": -0.6, "hydrogen_bonds_accepted": 1, "angle_from_the_leaving_atom": 89}]}, {"point": "saddle 2", "what": "Between the two ends of its descents, H24 moves from O16 to O9.", "unstable_mode_per_cm": "388i", "that_mode_mostly_changes": ["O16–H24", "O9–H24"], "free_energy_at_25_C_kJ_per_mol": {"ωB97M-V": 22.9, "PBE0-D3(BJ)": 22.5, "r²SCAN-D4": 13.8, "LC-ωPBE-D3(BJ)": 24.5, "ωB97M-V in C-PCM": 29.4}, "energy_without_thermal_terms_by_ωB97M-V_kJ_per_mol": -40.2, "note": "By ωB97M-V, with the thermal terms, it lies under a neighbouring minimum, and so is no barrier from that side.", "centre": "Si6", "centre's_charge": 2.04, "centre's_neighbours": [{"atoms": "Si6–O9", "group": "OH(Si), which leaves", "length_ang": 1.852, "bond_order": 0.44, "charge": -0.91, "hydrogen_bonds_accepted": 0}, {"atoms": "Si6–O5", "group": "O(Si)", "length_ang": 1.633, "bond_order": 0.69, "charge": -1.02, "hydrogen_bonds_accepted": 0, "angle_from_the_leaving_atom": 93}, {"atoms": "Si6–F7", "group": "F", "length_ang": 1.669, "bond_order": 0.56, "charge": -0.63, "hydrogen_bonds_accepted": 0, "angle_from_the_leaving_atom": 173}, {"atoms": "Si6–F8", "group": "F", "length_ang": 1.628, "bond_order": 0.6, "charge": -0.59, "hydrogen_bonds_accepted": 0, "angle_from_the_leaving_atom": 86}, {"atoms": "Si6–F14", "group": "F", "length_ang": 1.633, "bond_order": 0.59, "charge": -0.58, "hydrogen_bonds_accepted": 0, "angle_from_the_leaving_atom": 86}], "other_changing_bonds": [{"atoms": "O9–H24", "length_ang": 1.163, "bond_order": 0.45}, {"atoms": "O16–H24", "length_ang": 1.259, "bond_order": 0.37}]}, {"point": "intermediate 2", "what": "an adduct", "molecules": "Si₃H₇O₈F₃ + 3 H₂O", "free_energy_at_25_C_kJ_per_mol": {"ωB97M-V": 23.7, "PBE0-D3(BJ)": 25.2, "r²SCAN-D4": 17.5, "LC-ωPBE-D3(BJ)": 27.0, "ωB97M-V in C-PCM": 27.7}, "energy_without_thermal_terms_by_ωB97M-V_kJ_per_mol": -43.2, "centre": "Si6", "centre's_charge": 2.05, "centre's_neighbours": [{"atoms": "Si6–O9", "group": "OH(Si), which leaves", "length_ang": 1.897, "bond_order": 0.4, "charge": -0.87, "hydrogen_bonds_accepted": 0}, {"atoms": "Si6–O5", "group": "O(Si)", "length_ang": 1.626, "bond_order": 0.7, "charge": -1.02, "hydrogen_bonds_accepted": 0, "angle_from_the_leaving_atom": 92}, {"atoms": "Si6–F7", "group": "F", "length_ang": 1.66, "bond_order": 0.56, "charge": -0.62, "hydrogen_bonds_accepted": 0, "angle_from_the_leaving_atom": 173}, {"atoms": "Si6–F8", "group": "F", "length_ang": 1.621, "bond_order": 0.61, "charge": -0.59, "hydrogen_bonds_accepted": 0, "angle_from_the_leaving_atom": 85}, {"atoms": "Si6–F14", "group": "F", "length_ang": 1.627, "bond_order": 0.6, "charge": -0.58, "hydrogen_bonds_accepted": 0, "angle_from_the_leaving_atom": 85}]}, {"point": "saddle 3", "what": "Between the two ends of its descents, Si6–O9 breaks.", "unstable_mode_per_cm": "147i", "that_mode_mostly_changes": ["Si6–O9"], "free_energy_at_25_C_kJ_per_mol": {"ωB97M-V": 28.5, "PBE0-D3(BJ)": 32.4, "r²SCAN-D4": 25.1, "LC-ωPBE-D3(BJ)": 35.7, "ωB97M-V in C-PCM": 30.7}, "energy_without_thermal_terms_by_ωB97M-V_kJ_per_mol": -38.2, "centre": "Si6", "centre's_charge": 2.08, "centre's_neighbours": [{"atoms": "Si6–O9", "group": "OH(Si), which leaves", "length_ang": 2.228, "bond_order": 0.23, "charge": -0.88, "hydrogen_bonds_accepted": 0}, {"atoms": "Si6–O5", "group": "O(Si)", "length_ang": 1.596, "bond_order": 0.76, "charge": -1.02, "hydrogen_bonds_accepted": 0, "angle_from_the_leaving_atom": 86}, {"atoms": "Si6–F7", "group": "F", "length_ang": 1.599, "bond_order": 0.64, "charge": -0.57, "hydrogen_bonds_accepted": 0, "angle_from_the_leaving_atom": 80}, {"atoms": "Si6–F8", "group": "F", "length_ang": 1.603, "bond_order": 0.63, "charge": -0.57, "hydrogen_bonds_accepted": 0, "angle_from_the_leaving_atom": 80}, {"atoms": "Si6–F14", "group": "F", "length_ang": 1.627, "bond_order": 0.6, "charge": -0.6, "hydrogen_bonds_accepted": 0, "angle_from_the_leaving_atom": 173}]}, {"point": "the products' complex", "molecules": "Si₂H₄O₅F₃⁻ + SiH₄O₄ + H₃O⁺ + H₂O", "free_energy_at_25_C_kJ_per_mol": {"ωB97M-V": 22.5, "PBE0-D3(BJ)": 22.9, "r²SCAN-D4": 14.4, "LC-ωPBE-D3(BJ)": 24.8, "ωB97M-V in C-PCM": 41.1}, "energy_without_thermal_terms_by_ωB97M-V_kJ_per_mol": -53.6, "centre": "Si6", "centre's_charge": 2.0, "centre's_neighbours": [{"atoms": "Si6–O9", "group": "OH(Si), which leaves", "length_ang": 3.581, "bond_order": 0, "charge": -0.89, "hydrogen_bonds_accepted": 1}, {"atoms": "Si6–O5", "group": "O(Si)", "length_ang": 1.649, "bond_order": 0.68, "charge": -1.02, "hydrogen_bonds_accepted": 0}, {"atoms": "Si6–F7", "group": "F", "length_ang": 1.738, "bond_order": 0.47, "charge": -0.61, "hydrogen_bonds_accepted": 1}, {"atoms": "Si6–F8", "group": "F", "length_ang": 1.628, "bond_order": 0.61, "charge": -0.59, "hydrogen_bonds_accepted": 0}, {"atoms": "Si6–F14", "group": "F", "length_ang": 1.71, "bond_order": 0.48, "charge": -0.61, "hydrogen_bonds_accepted": 1}, {"atoms": "Si6–O15", "group": "OH", "length_ang": 1.674, "bond_order": 0.69, "charge": -0.87, "hydrogen_bonds_accepted": 1}]}], "barrier": {"at_25_C_kJ_per_mol": {"ωB97M-V": 36.1, "PBE0-D3(BJ)": 35.5, "r²SCAN-D4": 28.2, "LC-ωPBE-D3(BJ)": 40.2, "ωB97M-V in C-PCM": 41.6}, "range_over_the_methods_kJ_per_mol": 13.4, "that_range_as_percent_of_ωB97M-V's_barrier": 37, "by_ωB97M-V_it_runs": "from the separate reactants to saddle 1", "its_parts_by_ωB97M-V_kJ_per_mol": {"energy_in_a_vacuum": 2.6, "the_continuum": -34.4, "zero_point_energy": 8.7, "thermal_enthalpy": -4.3, "minus_T_times_entropy": 63.5}, "the_same_rise_by_the_structures'_B3LYP-D4_kJ_per_mol": 26.6}, "rates": [{"celsius": 25, "barrier_by_ωB97M-V_kJ_per_mol": 36.1, "log10_of_the_rate_per_second_with_1_mol_per_L_of_etchant": {"ωB97M-V": 6.5, "PBE0-D3(BJ)": 6.6, "r²SCAN-D4": 7.9, "LC-ωPBE-D3(BJ)": 5.8, "ωB97M-V in C-PCM": 5.5}, "log10_of_the_dilute_rate_constant_from_the_separate_reactants_by_ωB97M-V_L_per_mol_s": 6.5}, {"celsius": 80, "barrier_by_ωB97M-V_kJ_per_mol": 47.9, "log10_of_the_rate_per_second_with_1_mol_per_L_of_etchant": {"ωB97M-V": 5.8, "PBE0-D3(BJ)": 5.9, "r²SCAN-D4": 7.0, "LC-ωPBE-D3(BJ)": 5.2, "ωB97M-V in C-PCM": 5.0}}], "net_reaction": {"about": "That bond's reaction with the neutral reagent, between separate molecules in the continuum with no explicit water, each at 1 mol/L but for water, which is pure. Against eight measured equilibria, ωB97M-V's net reactions are 28 kJ/mol (109%) too favourable for the four in which HF replaces a borate's OH, and 6 (47%) off on average for the rest. Against the NBS tables (Wagman et al., J. Phys. Chem. Ref. Data 11, Suppl. 2, 1982), ωB97M-V in SMD hydrates a lone HF 14 kJ/mol (43%) too weakly, and a water 4 kJ/mol (16%) too strongly, which by itself makes the side with HF too high.", "smiles": "F + O[Si](O)(O)O[Si](F)(F)O[Si](O)(O)O >> O[Si](O)(O)O + O[Si](O)(O)O[Si](F)(F)F", "free_energy_at_25_C_kJ_per_mol": {"ωB97M-V": -17.3, "PBE0-D3(BJ)": -13.8, "r²SCAN-D4": -18.5, "LC-ωPBE-D3(BJ)": -13.8, "CCSD(T)": -19.0, "ωB97M-V in C-PCM": -12.8}, "energy_without_thermal_terms_by_ωB97M-V_kJ_per_mol": 5.7}, "other_saddles_or_held_points": {"about": "These are the structures' own B3LYP-D4 energies, with no thermal terms, above the reactants' complex. None is on the paths above.", "list": [{"between": ["an adduct", "an adduct"], "is_a_saddle": true, "energy_kJ_per_mol": 49.6, "changing_bonds_ang": ["O–H 1.30", "O–H 1.14"]}, {"between": ["intermediate 1", "an adduct"], "is_a_saddle": true, "energy_kJ_per_mol": 52.6, "changing_bonds_ang": ["Si–O 2.83"]}, {"between": ["the products' complex", "an adduct"], "is_a_saddle": true, "energy_kJ_per_mol": 55.1, "changing_bonds_ang": ["Si–O 2.96"]}, {"between": ["the products' complex", "intermediate 1"], "is_a_saddle": true, "energy_kJ_per_mol": 55.6, "changing_bonds_ang": ["Si–O 2.13", "O–H 1.05", "O–H 1.47"]}]}, "starts_in_the_search": 10687, "series": ["SiF–OSi(OH)₃, with F or OSi(OH)₃ on the centre, in which what changes is the number of OSi(OH)₃ groups on the centre", "Si(OSi(OH)₃)F₂–OSi(OH)₃ with each etchant"], "structures_ang": {"the separate cluster": ["O 1.713 0.472 -1.101", "Si 1.113 -1.050 -1.249", "O 2.067 -2.066 -2.074", "O -0.314 -1.092 -2.022", "O 0.940 -1.526 0.313", "Si 0.172 -1.284 1.698", "F -0.730 -2.546 2.050", "F 1.230 -1.191 2.881", "O -0.737 0.033 1.668", "Si -1.156 1.377 0.821", "O -2.109 2.353 1.693", "O 0.155 2.267 0.473", "O -1.874 0.751 -0.518", "H 1.961 0.957 -1.905", "H 2.995 -2.182 -1.819", "H -1.013 -0.510 -1.654", "H -2.981 2.052 1.988", "H 0.835 1.824 -0.079", "H -2.266 1.359 -1.166"], "the reactants' complex": ["O -2.214 -1.344 -0.443", "Si -0.805 -1.836 -1.063", "O -0.047 -0.714 -1.970", "O -1.057 -3.134 -2.017", "O 0.241 -2.249 0.128", "Si 1.354 -2.254 1.260", "F 1.014 -3.394 2.320", "F 2.760 -2.684 0.644", "O 1.524 -0.867 2.029", "Si 1.041 0.676 2.309", "O 1.079 1.490 0.888", "O 2.119 1.213 3.405", "O -0.454 0.749 2.925", "F -2.381 0.662 1.168", "O -1.200 2.288 -0.150", "O -1.340 1.548 -2.685", "O 2.335 0.305 -1.062", "H -2.270 -0.588 0.208", "H -0.550 0.069 -2.308", "H -1.470 -3.926 -1.641", "H 1.633 1.109 0.135", "H 2.037 2.113 3.753", "H -1.235 0.676 2.310", "H 2.793 0.857 -1.714", "H 1.551 -0.071 -1.527", "H -0.267 2.077 0.169", "H -0.881 2.120 -3.323", "H -1.253 2.049 -1.126", "H -2.249 1.465 -3.017", "H -1.807 1.596 0.396"], "saddle 1": ["O 0.614 2.189 -0.794", "Si 1.349 2.051 0.660", "O 0.283 2.160 1.890", "O 2.432 3.260 0.739", "O 2.132 0.611 0.717", "Si 1.979 -0.916 1.219", "F 1.925 -0.714 2.840", "F 3.285 -1.831 1.184", "O 0.559 -1.643 0.954", "Si -1.041 -1.517 1.233", "O -1.461 -2.178 2.659", "O -1.494 0.044 1.344", "O -1.725 -2.271 -0.056", "F 2.254 -1.359 -0.982", "O 1.040 0.031 -2.431", "O -1.480 -0.824 -2.435", "O -1.947 1.400 -0.915", "H -0.370 2.045 -0.840", "H -0.409 1.465 1.929", "H 3.120 3.239 1.421", "H -1.150 -3.069 2.883", "H -1.785 0.528 0.522", "H -2.655 -2.541 0.004", "H 1.658 -0.695 -1.694", "H 0.953 0.890 -1.946", "H 0.108 -0.325 -2.501", "H -1.599 -1.477 -1.709", "H -1.898 -1.203 -3.223", "H -1.945 0.701 -1.612", "H -2.733 1.947 -1.063"], "intermediate 1": ["O -2.567 1.358 1.225", "Si -1.311 2.354 0.831", "O -1.890 3.878 0.845", "O -0.100 2.255 1.922", "O -0.870 1.845 -0.637", "Si 0.393 1.343 -1.576", "F 1.487 2.407 -0.828", "F 0.703 2.070 -3.004", "O 1.257 0.011 -1.088", "Si 2.005 -0.482 0.259", "O 3.398 0.300 0.587", "O 2.381 -2.054 -0.026", "O 1.016 -0.304 1.556", "F -0.683 0.292 -2.456", "O -1.546 -1.216 1.199", "O -1.414 -1.890 -1.292", "O 0.525 -3.508 -1.444", "H -3.061 1.542 2.039", "H -1.272 4.622 0.793", "H 0.402 1.410 1.942", "H 3.372 1.264 0.688", "H 2.845 -2.564 0.655", "H 0.132 -0.748 1.517", "H -1.151 -1.047 -1.766", "H -2.058 -0.376 1.277", "H -1.965 -1.853 1.800", "H -0.622 -2.562 -1.386", "H -1.503 -1.656 -0.302", "H 1.266 -3.057 -0.974", "H 0.831 -3.636 -2.356"], "saddle 2": ["O -1.006 0.465 1.821", "Si -2.095 0.208 0.644", "O -2.063 1.531 -0.336", "O -3.537 0.023 1.386", "O -1.795 -1.135 -0.212", "Si -0.805 -2.094 -1.088", "F -2.049 -3.033 -1.683", "F -0.403 -1.630 -2.595", "O 0.709 -1.180 -0.539", "Si 1.675 -1.453 0.797", "O 0.703 -1.712 2.081", "O 2.660 -0.173 0.952", "O 2.667 -2.726 0.592", "F -0.140 -3.409 -0.383", "O 0.313 2.730 -0.982", "O 1.465 0.591 -2.007", "O 1.142 2.010 1.486", "H -0.266 1.127 1.731", "H -2.700 1.593 -1.064", "H -4.210 -0.543 0.981", "H 0.012 -1.028 2.218", "H 2.231 0.691 1.177", "H 2.275 -3.584 0.375", "H 1.060 -0.333 -1.255", "H -0.613 2.429 -0.822", "H 0.260 3.586 -1.433", "H 1.047 1.453 -1.704", "H 1.146 0.430 -2.910", "H 1.361 2.694 2.137", "H 0.956 2.474 0.633"], "intermediate 2": ["O -1.004 0.459 1.815", "Si -2.097 0.206 0.640", "O -2.057 1.520 -0.349", "O -3.538 0.027 1.382", "O -1.798 -1.144 -0.208", "Si -0.843 -2.124 -1.087", "F -2.086 -3.062 -1.662", "F -0.425 -1.668 -2.585", "O 0.716 -1.191 -0.541", "Si 1.690 -1.454 0.806", "O 0.701 -1.719 2.070", "O 2.659 -0.165 0.951", "O 2.685 -2.720 0.596", "F -0.155 -3.411 -0.368", "O 0.311 2.775 -0.963", "O 1.495 0.622 -2.054", "O 1.139 2.005 1.480", "H -0.265 1.123 1.725", "H -2.682 1.574 -1.088", "H -4.218 -0.528 0.974", "H 0.010 -1.034 2.208", "H 2.223 0.699 1.171", "H 2.304 -3.592 0.416", "H 1.034 -0.419 -1.206", "H -0.609 2.456 -0.815", "H 0.243 3.653 -1.368", "H 1.082 1.473 -1.748", "H 1.176 0.481 -2.959", "H 1.362 2.682 2.136", "H 0.948 2.477 0.630"], "saddle 3": ["O -2.856 1.903 1.849", "Si -1.785 1.154 0.870", "O -2.215 1.351 -0.678", "O -1.631 -0.422 1.280", "O -0.391 1.929 1.219", "Si 1.139 2.363 1.079", "F 1.687 2.811 -0.354", "F 2.205 1.735 2.097", "O 1.462 0.368 0.141", "Si 1.783 -1.047 0.921", "O 1.428 -2.305 -0.073", "O 3.350 -1.184 1.342", "O 0.836 -1.153 2.235", "F 1.097 3.846 1.747", "O -1.325 -2.375 -0.550", "O 1.164 0.302 -2.407", "O -1.438 -0.479 -2.471", "H -3.780 1.615 1.829", "H -1.945 0.700 -1.380", "H -1.657 -1.142 0.595", "H 1.961 -2.457 -0.869", "H 3.780 -0.450 1.808", "H -0.108 -0.910 2.089", "H 1.354 0.365 -0.875", "H -1.781 -3.228 -0.479", "H -0.366 -2.558 -0.430", "H 1.247 1.183 -2.805", "H 0.220 0.037 -2.547", "H -1.477 -1.297 -1.916", "H -1.960 -0.653 -3.268"], "the products' complex": ["O -1.119 2.058 2.242", "Si 0.082 1.949 1.141", "O -0.583 2.067 -0.357", "O 1.091 3.222 1.286", "O 0.887 0.549 1.279", "Si 0.837 -1.020 1.782", "F -0.719 -0.803 2.524", "F 1.443 -1.380 3.250", "O 0.027 -1.198 -1.701", "Si 1.356 -0.486 -2.351", "O 1.026 1.125 -2.296", "O 1.544 -0.842 -3.929", "O 2.699 -0.920 -1.548", "F 2.375 -1.309 1.092", "O 0.216 -2.208 0.780", "O -3.028 -0.953 1.036", "O -2.173 0.103 -1.093", "H -1.420 1.219 2.628", "H 0.026 1.864 -1.114", "H 1.619 3.315 2.094", "H 1.608 1.751 -2.754", "H 1.855 -1.724 -4.184", "H 2.669 -1.032 -0.572", "H -2.295 -0.880 1.684", "H -0.706 -2.457 0.950", "H 0.131 -1.702 -0.850", "H -3.769 -0.455 1.417", "H -2.553 -0.342 -0.226", "H -1.398 -0.463 -1.412", "H -1.727 0.956 -0.797"]}, "run_times": ["search by a learned potential (OrbMol-v2) plus a model of solvation (30 atoms): 814 s on 32 vCPUs (Intel Xeon).", "convergence of saddles, with the descents to their ends, by B3LYP-D4 in C-PCM water, in PySCF, 7 runs (30 atoms): 340 to 1,252 s each on 16 vCPUs (AMD EPYC, Intel Xeon).", "relaxation of the lowest candidates by B3LYP-D4 in C-PCM water, in PySCF, 4 runs (30 atoms): 348 to 702 s each on 16 vCPUs (AMD EPYC).", "vibrations by B3LYP-D4 in C-PCM water, in PySCF, 7 runs (30 atoms): 802 to 1,638 s each on 32 vCPUs (AMD EPYC, Intel Xeon).", "def2-TZVPD single points in PySCF, in four functionals in SMD water, and in ωB97M-V also in C-PCM and a vacuum, 11 runs (30 atoms): 908 to 1,672 s each on 8 vCPUs (AMD EPYC, Intel Xeon).", "search by a learned potential (OrbMol-v2) plus a model of solvation, 3 runs (11 to 19 atoms): 83 to 249 s each on 16 vCPUs (AMD EPYC, Intel Xeon).", "relaxation of the lowest candidates by B3LYP-D4 in C-PCM water, in PySCF (19 atoms): 353 s on 8 vCPUs (Intel Xeon).", "vibrations by B3LYP-D4 in C-PCM water, in PySCF, 2 runs (12 to 19 atoms): 113 to 598 s each on 16 vCPUs (AMD EPYC, Intel Xeon).", "relaxation of the lowest candidates by B3LYP-D4 in C-PCM water, in PySCF, 4 runs (2 to 12 atoms): 12 to 435 s each on 4 vCPUs (AMD EPYC).", "vibrations by B3LYP-D4 in C-PCM water, in PySCF, 3 runs (2 to 11 atoms): 7 to 113 s each on 4 vCPUs (AMD EPYC).", "search by a learned potential (OrbMol-v2) plus a model of solvation, 2 runs (2 to 9 atoms): 11 to 208 s each on 4 vCPUs (AMD EPYC).", "def2-TZVPD single points in PySCF, in four functionals in SMD water, and in ωB97M-V also in C-PCM and a vacuum, 5 runs (2 to 19 atoms): 11 to 899 s each on 4 vCPUs (AMD EPYC, Intel Xeon)."]}